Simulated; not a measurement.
{"formula": "Zr2ZnAl2", "space_group": "C2/m", "property": "electric field gradients and quadrupole couplings", "method": {"name": "r²SCAN", "program": "dft", "known_error": "In our tests on 74 crystals, 83 quadrupole couplings of various elements lay typically 10% from the measured ones, and within 25% four times in five, though small ones can be far off."}, "notes": ["The gradients are for atoms at rest. Vzz is the tensor's principal value of largest size. A coupling is the size of eQVzz/h, for the isotope's tabulated quadrupole moment Q (Stone, IAEA, INDC(NDS)-0833, 2021). A site's number counts its element's sites in the structure's order."], "caution": "Some of these results are doubtful; see the notes after them.", "structure": {"cell": {"a": 10.189, "b": 4.096, "c": 9.897, "beta": 116.24}, "sites": [["Zr", "4i", 0.0011, 0, 0.3261], ["Zr", "4i", 0.1823, 0, 0.1024], ["Zn", "4i", 0.2856, 0, 0.6681], ["Al", "4i", 0.356, 0, 0.4353], ["Al", "4i", 0.4676, 0, 0.1127]], "relaxed_in": "r²SCAN", "starting_structure": "a calculated one from the Alexandria database"}, "values": {"sites": {"Zr1": {"Vzz_1e21_V_per_m2": -6.11, "asymmetry": 0.17, "isotope": "91Zr", "quadrupole_coupling_size_MHz": 26.0, "highest_NQR_line_MHz": 7.75}, "Zr2": {"Vzz_1e21_V_per_m2": 5.09, "asymmetry": 0.78, "isotope": "91Zr", "quadrupole_coupling_size_MHz": 21.7, "highest_NQR_line_MHz": 5.94}, "Zn": {"Vzz_1e21_V_per_m2": 3.29, "asymmetry": 0.4, "isotope": "67Zn", "quadrupole_coupling_size_MHz": 9.7, "highest_NQR_line_MHz": 2.83}, "Al1": {"Vzz_1e21_V_per_m2": 1.84, "asymmetry": 0.19, "Vzz_axis": "at 74° to its shortest bond (to Zn)", "isotope": "27Al", "quadrupole_coupling_size_MHz": 6.53, "highest_NQR_line_MHz": 1.95}, "Al2": {"Vzz_1e21_V_per_m2": 0.93, "asymmetry": 0.65, "Vzz_axis": "at 35° to its shortest bond (to Zn)", "isotope": "27Al", "quadrupole_coupling_size_MHz": 3.29, "highest_NQR_line_MHz": 0.924}}}, "ground_state": {"method": "r²SCAN", "program": "dft", "energy_above_hull_meV_per_atom": 53, "magnetic_order": "none"}, "notes_on_the_results": {"notes": ["By Löwdin's projections, Al1's p orbital along the axis of Vzz holds 0.86 electrons, and the two across it 0.98 each on average; Al2's p orbital along the axis of Vzz holds 0.85 electrons, and the two across it 0.91 each on average. These counts move charge from anions to cations, so they compare only between sites with like neighbours, and to about 0.03 electron. In our tests an imbalance of under 0.2 electron followed the gradient poorly.", "At Zr1, Zr2 and Zn, a coarser mesh of k-points may change the gradient by up to a quarter, or by 0.04 × 10²¹ V/m² where it is small."]}, "run_times": {"this_property": ["r²SCAN single point with electric field gradients, 2 runs (10 atoms): 16 s (1,024 k-points) and 31 s (2,304 k-points) on 16 vCPUs (AMD EPYC).", "r²SCAN single point (10 atoms, 540 k-points): 13 s on 16 vCPUs (AMD EPYC).", "Together these used 16 vCPU-minutes."]}}